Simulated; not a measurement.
{"step": "RhCl2* → RhCl* + Cl*", "covered_by": "Al(CH3)*, 7 in the cell, or 6.9 a nm²", "face": "RhAl(110)", "about": "Part of a network of reactions for the thermal atomic layer deposition of RhAl on itself. The slab was cut from the crystal at rev-vdW-DF2's lattice (a = 2.990 Å), and is 6.4 Å thick, with its lowest 50% of atoms held and Al and Rh outermost. In rev-vdW-DF2 it had the lowest surface energy of 8 endings of 5 low-index faces that aren't polar, each in its smallest cell, at chemical potentials midway between those of the film's equilibria with its two neighbouring solids. In rev-vdW-DF2's tests of this slab with Cl, CO and an adatom, a finer k-mesh than the energies' moved an energy of adsorption by up to 0.04 eV (2.3%), a wider cell (where the site was the same) by 0.009 eV (0.5%), and more held layers by 0.06 eV (3.7%), where the percentages are of those energies' mean size.", "method": "Plane-wave PAW DFT in our DFT code. rev-vdW-DF2 made the structures and vibrations, from starts that learned potentials proposed, and r²SCAN+rVV10, optB88-vdW and RPBE are single points on those structures. optB88-vdW is close kin to rev-vdW-DF2, so their agreement shows little. RPBE has no dispersion, so it binds large fragments too weakly, to the slab and to each other. A star marks what is adsorbed. Energies are electronic, with no zero-point energy unless they say so. PET-MAD ran with D3 dispersion. The slab is Al32Rh32, with its lowest 32 atoms held, in a cell of 1.01 nm² by 27.5 Å, with a dipole correction. Its k-mesh is 2×2 shifted for structures and 3×3 for energies, which are extrapolated from a Gaussian smearing of 0.2 eV. Each energy had a search for lower electronic states. rev-vdW-DF2's also tested for a magnet, and the other methods have spin only where it found one. In a bond or a structure the slab's atoms are marked (s) and the layer's (l), and z is from the slab's highest atom under the layer alone. Atoms count as bonded within 1.22 times the sum of their covalent radii plus 0.1 Å, and hollows of different stacking aren't told apart. Wavenumbers are with the slab held still, so by the reduced mass the stretch of a bond to one of its atoms is too low, by up to about half where that atom is much the lighter. The layer is held still too, so the stretch of a heavy atom's bond to one of its light atoms can be several times too low. The layer's copies are spectators, and whatever the equation names is added to them. Every structure has that same count, which stay whole on the slab but are arranged anew, and its energy is taken against the layer alone, as its own search arranged it, which needn't be the lowest way. What is added can squeeze the spectators into the rest of a small cell, which can cost more than on a wide face at this coverage. Only a metal atom that is added, bare or in a complex, may bond to spectators, and not if one of its ligands is their like. Any other bond to one counts as another species, and so as another step. Whether such a layer would form, or last at a process's temperature, isn't tested here. Each reactant and product is at its lowest found, in a cell of its own with the whole layer.", "the_layer_alone_in_rev-vdW-DF2": {"copies_by_their_bonds": {"Al to 2 Al and 2 Rh": 7}, "contacts_of_bonding_length_between_copies": {"Al–Al": 4}}, "search": "The learned potential PET-MAD began 36 scans and 80 guesses with the bonds half made, tried tops in 64 further arrangements of the spectators, and refined the lowest.", "known_errors": ["Against 15 barriers of small molecules on Ru, Rh, Ir and NiAl, derived from measurements (three are those of functionals that match molecular beams, one of them RPBE), the mean absolute error was 0.41 eV (46% of the mean size) in rev-vdW-DF2, 0.50 (55%) in r²SCAN+rVV10, 0.35 (39%) in optB88-vdW and 0.16 (18%) in RPBE. On average rev-vdW-DF2 put the 7 from the gas 0.56 eV (77%) too low, the 5 splittings on the surface 0.29 eV (31%) too low and the 3 recombinations 0.28 eV (22%) too high. In rev-vdW-DF2, 29 differences between them of over 0.2 eV (0.87 on average) were 58% off, and 86% had the right sign. So rev-vdW-DF2 missed our pass mark (0.2 eV and 25%, with differences under 50% off and 85% right in sign). RPBE met it. Trends between faces are barely tested. No measured case had a halogen, a precursor or a large ligand, or was on Mo or a silicide.", "In all 26 whole reactions that were checked against tabulated enthalpies (of metal halides, carbonyls and RuO₄), all four methods put the way from the gaseous precursor to the film too far uphill, by a mean 1.6 to 1.9 eV a molecule (47% to 57% of the mean size). Their spread doesn't show this error, and how it's shared among the steps is unknown.", "That check is of clean faces. Among spectators only two values were checked, water's binding among O on Ru and CO's barrier to burning among O on Rh (with 0.44 of a layer, against the measured 0.5), and the mean absolute error was 0.18 eV (20% of the mean size) in rev-vdW-DF2, 0.33 (37%) in r²SCAN+rVV10, 0.18 (21%) in optB88-vdW and 0.27 (30%) in RPBE. These are too few for a pass.", "A lower arrangement may exist. A fragment that is no step's reactant has seldom had such a start.", "Of 161 random states and tops on covered faces, a search twice as long from another seed found one lower by over 0.1 eV for 29 (18%), by 1.12 eV at most, and only a higher one for 25. It found one for 1 of the 2 that had none.", "In 14 random cases with no spin in the narrower cells, VASP's r²SCAN+rVV10 gave the saddles' heights over their two ends within 0.008 eV of this program's on average (1.0% of their mean size), and 0.04 eV at worst."], "outcome": "Its barrier is unknown, which doesn't show that the step is slow. The search with the potential found no path from these reactants to these products. That may mean that the layer leaves it no room or reacts with it, or only that the search failed.", "reaction_energy_eV": {"covered": {"rev-vdW-DF2": -4.71, "r²SCAN+rVV10": -4.66, "optB88-vdW": -4.76, "RPBE": -3.84, "range": "0.92 eV, 20% of their mean size (0.10 eV without RPBE)", "signs": "agree"}, "clean": {"rev-vdW-DF2": 0.22, "r²SCAN+rVV10": 0.18, "optB88-vdW": 0.2, "RPBE": 0.19}}, "notes": ["RhCl2* is bound differently on the clean face (Rh to 2 Al and 2 Rh; Cl to 1 Rh (×2)), so the two faces' values are of unlike states."], "doubts": ["Some of these results are doubtful; see the notes after them."], "notes_on_the_results": {"doubts": ["In rev-vdW-DF2 1 of 6 starts of RhCl2* didn't stay as they were. The lowest of those became RhCl* + Cl*, 3.27 eV below the given state, which may be short-lived.", "In rev-vdW-DF2 1 of 4 starts of RhCl* didn't stay as they were. The lowest of those bonded to a spectator, or changed or pushed off one, 1.30 eV above the given state."]}, "run_times": ["a search for a fragment's layers with the learned potential PET-MAD (124 atoms): 4,062 s on 16 vCPUs (AMD EPYC).", "anneals by molecular dynamics, and relaxations with a learned potential, and not DFT (99 atoms): 92 s on one shared H100.", "relaxations with a learned potential, and not DFT (99 atoms): 2 s on one shared H100.", "rev-vdW-DF2 relaxation of a slab in our DFT code, 4 runs (99 atoms): 80 to 135 s each on 16 vCPUs (AMD EPYC).", "rev-vdW-DF2 single point on a slab in our DFT code, with a search for lower electronic states (99 atoms): 217 s on 16 vCPUs (AMD EPYC).", "a search for a fragment's poses with the learned potential PET-MAD (67 atoms): 175 s on 16 vCPUs (AMD EPYC).", "a search for a step's saddles with the learned potential PET-MAD, 2 runs (67 to 102 atoms): 302 to 1,318 s each on 16 vCPUs (AMD EPYC).", "a search for a fragment's poses among spectators with the learned potential PET-MAD (102 atoms): 1,021 s on 16 vCPUs (Intel Xeon)."]}